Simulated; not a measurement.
{"formula": "NaTeBr4", "space_group": "Cccm", "property": "relaxed structure and formation energy", "method": {"name": "r²SCAN+rVV10", "program": "dft", "known_error": "On compounds with a large volume per atom in our tests, it missed measured formation enthalpies by 0.06 eV per atom and volumes by 1.7% on average. Its competing phases and elements may have used any of our builds. Put on one zero, their energies agreed within 0.13 meV per atom in nine of ten, but about one magnetic run in fifty ended in another state."}, "notes": ["The values with spin–orbit coupling rest on a further run, with no atom moved. All the others leave it out.", "The hull is built from a list of measured and predicted phases of these elements, in the same method. Most of those were relaxed by a learned potential and then loosely by DFT, which in a few left the potential's cell as it was.", "The states at the Fermi level are averaged over about 0.1 eV.", "A label such as Br1 counts that element's sites, in the structure's order.", "The formation energy is relative to bcc Na, trigonal Te and solid Br₂.", "Our list of phases has no other structure of this formula, so none was compared."], "caution": "Some of these results are doubtful; see the notes after them.", "structure": {"cell": {"a": 7.995, "b": 11.521, "c": 8.18}, "sites": [["Na", "4a", 0, 0, 0.25], ["Te", "4e", 0.25, 0.25, 0], ["Br", "8h", 0, 0.2528, 0.25], ["Br", "8l", 0.2435, 0.4849, 0]], "relaxed_in": "r²SCAN+rVV10", "before_relaxation": {"source": "a calculated one from the Alexandria database", "space_group": "Cccm", "cell": {"a": 8.059, "b": 12.602, "c": 8.308}, "sites": [["Na", "4a", 0, 0, 0.25], ["Te", "4e", 0.25, 0.25, 0], ["Br", "8h", 0, 0.2454, 0.25], ["Br", "8l", 0.2426, 0.4661, 0]]}}, "values": {"formation_energy_eV_per_atom": -0.805, "energy_above_hull_meV_per_atom": 47, "cohesive_energy_eV_per_atom": 2.4, "band_gap_eV": 0.0, "states_at_fermi_level_per_eV_per_atom": 0.12, "unenhanced_sommerfeld_coefficient_mJ_per_K2_per_mol_of_atoms": 0.29, "density_g_per_cm3": 4.15, "volume_Å3_per_atom": 31.39, "magnetic_order": "none", "formation_energy_with_spin_orbit_eV_per_atom": -0.802, "band_gap_with_spin_orbit_eV": 0.0, "states_at_fermi_level_with_spin_orbit_per_eV_per_atom": 0.13, "dimensions_of_bonding": 3, "is_polar": false, "nearest_neighbours_Å": {"Te–Br": 2.71, "Na–Br": 2.9}, "neighbours": {"Na": "6 Br (4 at 2.90 and 2 at 2.91 Å) [NaBr₆ octahedron, angles 87 to 93°]", "Te": "6 Br (2 at 2.71 and 4 at 2.86 Å) [TeBr₆ octahedron]", "Br1": "2 Te at 2.86 Å and 1 Na at 2.91 Å", "Br2": "1 Te at 2.71 Å and 2 Na at 2.90 Å"}, "lowest_mixture_of_other_formulas": [{"formula": "Na2TeBr6", "space_group": "R-3", "share_of_atoms": 0.75, "formation_energy_eV_per_atom": -1.024, "structure_is_from": "our own calculations"}, {"formula": "TeBr4", "space_group": "C2/c", "share_of_atoms": 0.179, "formation_energy_eV_per_atom": -0.4, "structure_is_from": "the Materials Project"}, {"formula": "Te2Br", "space_group": "Pnma", "share_of_atoms": 0.071, "formation_energy_eV_per_atom": -0.183, "structure_is_from": "the Materials Project"}], "energy_above_that_mixture_meV_per_atom": 47}, "notes_on_the_results": {"notes": ["DFT reaches this structure both by itself and after a learned potential has taken the relaxation's first steps. No distortion of lower symmetry was looked for, except any that an order of spins or orbitals brings, so the crystal may be unstable against one.", "Through its 6 Br, Na shares edges with 2 Na and 4 Te. Through its 6 Br, Te shares edges with 4 Na, and corners with 4 Te (Te–Br–Te 179°).", "The relaxed crystal is itself among the listed phases, one from Alexandria.", "No moments survive from a start with parallel spins.", "In our runs, under 1% of the halogen-rich crystals that began from a measured structure were metals without moments. So the real crystal may distort, split its valences or take moments, and have a gap, though HSE06 seldom opened one in such a metal's own structure."]}, "run_times": {"relaxation_and_ground_state": ["The learned potential PET-MAD, first guess at the structure, which DFT may not use (12 atoms): 15 s on 4 vCPUs (AMD EPYC).", "r²SCAN+rVV10 single point, 5 runs (12 atoms): from 7 s (48 k-points, light settings) to 25 s (48 k-points, spin-polarised, light settings) on 4 vCPUs, summing to 81 s.", "r²SCAN+rVV10 relaxation, 4 runs (12 atoms): from 8 s (48 k-points, 2 steps) to 83 s (216 k-points, 4 steps) on 4 vCPUs, summing to 2.5 min.", "r²SCAN+rVV10 single point with band energies (12 atoms, 128 k-points, bands at 108 k-points): 20 s on 4 vCPUs (AMD EPYC 9R45).", "r²SCAN+rVV10 single point with density of states (12 atoms, 48 k-points, 384-point k-mesh for the density of states): 11 s on 4 vCPUs (AMD EPYC 9R45).", "r²SCAN+rVV10+SOC single point with density of states (12 atoms, 48 k-points, 384-point k-mesh for the density of states): 22 s on 16 vCPUs (AMD EPYC).", "Together these used 24 vCPU-minutes."]}}